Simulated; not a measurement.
{"formula": "Ca3Pd2Au9", "space_group": "Immm", "property": "Mössbauer parameters", "of": {"nucleus": "197Au"}, "method": {"name": "r²SCAN", "program": "dft", "known_error": "Those of linear gold(I) were 11 to 38% too small, and those of square-planar gold(III) up to 1.9 mm/s off, most of all where the measured one is near zero."}, "notes": ["Spin–orbit coupling is left out, which can move the gradients at and beside Au. In our tests it moved some heavy elements' by next to nothing, and Bi's in Bi₂Se₃ by over half.", "The line was fitted to shifts from −1.47 to +2.45 mm/s, so one outside that range may be further off."], "values": {"sites": {"Au1": {"isomer_shift_mm_per_s": null, "quadrupole_splitting_mm_per_s": 2.22, "Vzz_1e21_V_per_m2": 19.9, "asymmetry": 0.56, "Vzz_axis": "along c"}, "Au2": {"isomer_shift_mm_per_s": null, "quadrupole_splitting_mm_per_s": 1.66, "Vzz_1e21_V_per_m2": 15.6, "asymmetry": 0.0, "Vzz_axis": "at 70° to its shortest bond (to Au)"}, "Au3": {"isomer_shift_mm_per_s": null, "quadrupole_splitting_mm_per_s": -2.04, "Vzz_1e21_V_per_m2": -18.0, "asymmetry": 0.64, "Vzz_axis": "along b (towards a neighbouring Au)"}}}, "structure": {"cell": {"a": 4.502, "b": 10.178, "c": 12.473}, "sites": [["Ca", "2a", 0, 0, 0], ["Ca", "4i", 0, 0, 0.3023], ["Pd", "4h", 0, 0.1658, 0.5], ["Au", "2d", 0.5, 0, 0.5], ["Au", "8l", 0, 0.2756, 0.1238], ["Au", "8l", 0, 0.3689, 0.3405]], "relaxed_in": "r²SCAN", "starting_structure": "a calculated one from the Alexandria database"}, "ground_state": {"method": "r²SCAN", "program": "dft", "energy_above_hull_meV_per_atom": 26, "magnetic_order": "none"}, "notes_on_the_results": {"notes": ["The parameters are for atoms at rest. Velocities are for the γ ray of 77.3 keV. The splitting has the sign of eQVzz, for the ground level's tabulated quadrupole moment Q of +547 mb (Stone, IAEA, INDC(NDS)-0833, 2021). A site's number counts its element's sites in the structure's order.", "At Au1 the isomer shift comes out as +2.00 mm/s.", "At Au2 the isomer shift comes out as +2.59 mm/s.", "At Au3 the isomer shift comes out as +3.33 mm/s.", "By Löwdin's projections in the DFT code, Au1's d orbitals hold 9.72 electrons, and dxy + dx²−y² − (dxz + dyz)/2 − dz² is −0.02, with z along the axis of Vzz; Au2's d orbitals hold 9.75 electrons, and dxy + dx²−y² − (dxz + dyz)/2 − dz² is −0.02, with z along the axis of Vzz; Au3's d orbitals hold 9.74 electrons, and dxy + dx²−y² − (dxz + dyz)/2 − dz² is +0.01, with z along the axis of Vzz. These counts move charge from anions to cations, so they compare only between sites with like neighbours, and to about 0.03 electron. A positive imbalance makes Vzz more positive, but uneven p orbitals, which aren't counted, often outweigh it.", "The isomer shift is against a source in Pt, from the density at the nucleus by a straight line that is fitted to the measured shifts of 12 sites. It misses those by nearly a fifth of their range, so the shift isn't given as a value."]}, "run_times": {"this_property": ["r²SCAN single point with electric field gradients (14 atoms, 675 k-points): 4.4 min on 4 vCPUs (Intel Xeon).", "r²SCAN single point with electric field gradients on a coarser k-mesh as a check (14 atoms, 324 k-points): 75 s on 4 vCPUs (Intel Xeon).", "r²SCAN single point (14 atoms, 324 k-points): 32 s on 16 vCPUs (Intel Xeon).", "Together these used 31 vCPU-minutes."]}}